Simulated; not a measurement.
{"formula": "Sr3Au4Sn4", "space_group": "Immm", "property": "surface energy and work function", "of": {"face": "(0 1 0)", "termination": "Sr3Au4Sn4, with Sr3Au4Sn4 at 2.36 Å beneath it as cut"}, "method": {"name": "r²SCAN on a slab", "program": "dft", "known_error": "In our r²SCAN tests, work functions were 0.2 eV too low on average and up to 0.7 (37 faces of 16 crystals), and five elements' mean surface energies within 21% of measurement; compounds' are untested."}, "notes": ["The surface stress is rough: in our test on one face of a metal, it went from 0.8 to 1.9 N/m with the mesh and the thickness.", "The cut breaks 12.8 Sr–Au (3.46 to 3.50 Å), 9.6 Sr–Sn (3.52 to 3.89 Å), 6.4 Au–Sn (2.71 to 2.87 Å) and 3.2 Sn–Sn (3.22 Å) bonds per nm², for the two new faces together.", "The slab is bare and stoichiometric. A learned potential (PET-OMat) chose its cut and starting positions, from which r²SCAN relaxed it. A reconstruction may have been missed, and no other thickness was tried.", "The values leave out spin–orbit coupling."], "values": {"surface_energy_J_per_m2": 0.71, "work_function_eV": 3.67, "tensile_surface_stress_averaged_over_directions_N_per_m": 0.7, "outer_atoms_move_out_from_slab_middle_A": {"Sr": {"least": -0.25, "greatest": -0.09}, "Au": -0.26, "Sn": {"least": 0.08, "greatest": 0.22}}}, "structure": {"cell": {"a": 4.366, "b": 4.711, "c": 28.678}, "sites": [["Sr", "2a", 0, 0, 0], ["Sr", "4j", 0.5, 0, 0.355], ["Au", "4i", 0, 0, 0.4518], ["Au", "4j", 0.5, 0, 0.1895], ["Sn", "4i", 0, 0, 0.2531], ["Sn", "4j", 0.5, 0, 0.095]], "relaxed_in": "r²SCAN", "starting_structure": "a calculated one from the Alexandria database", "slab": {"atoms": 110, "thickness_A": 11.8, "surface_cell": {"a": 8.73, "b": 28.68, "gamma": 90.0}}}, "ground_state": {"method": "r²SCAN", "program": "dft", "energy_above_hull_meV_per_atom": 46, "magnetic_order": "none"}, "notes_on_the_results": {"notes": ["Relaxing doubles the face's cell."]}, "run_times": {"this_property": ["The learned potential PET-OMat, first guess at the structure, which DFT may not use (11 atoms): 8 s on 4 vCPUs (Intel Xeon).", "The learned potential PET-OMat, screening and relaxations of candidate slabs, 3 runs (at most 112 atoms): from 55 s (1 face) to 4.3 min (15 faces) on 16 vCPUs (Intel Xeon), summing to 6.3 min.", "r²SCAN relaxation in a fixed cell, 3 runs (cell with vacuum, 6 steps): from 1.7 min (55 atoms, 16 k-points) to 6.0 min (110 atoms, 10 k-points) on 16 vCPUs (Intel Xeon), summing to 9.9 min.", "r²SCAN single point, 6 runs: from 43 s (11 atoms, 720 k-points) to 3.7 min (110 atoms, 14 k-points, cell with vacuum) on 16 vCPUs (Intel Xeon), summing to 14 min.", "Together these used 8.0 vCPU-hours.", "These runs were for 3 cuts of its faces together."]}}